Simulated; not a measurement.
{"property": "migration barrier of a dopant or an impurity", "host": "Rh", "host_structure": "fcc", "guest": "Si", "defect": "Si on a site of Rh, paired with a vacancy of Rh", "definition": "The highest point of the lowest path that was found on which the guest can travel without end in at least one direction, counted from the defect's lowest form (a form is a relaxed local minimum). As for diffusion in equilibrium, the path needn't pass through that form, though a guest that starts there has to get out of it first. Only paths on which the vacancy stays within 3.9 Å of the guest's site count, so the path has any way that the vacancy needs round the guest as well as their exchange. It leaves out the energy to form the vacancy.", "method": "Plane-wave PAW DFT in our DFT code, on the host's r²SCAN lattice, with the supercell fixed and all atoms free. Forms were relaxed from many starts and joined by climbing-image elastic bands, in r²SCAN at 420 eV, in 108 sites with 2×2×2 k-points. In all it took 7 relaxations and 8 bands in r²SCAN. r²SCAN's barrier is from single points on the deciding structures, at 520 eV with 4×4×4 k-points. It has no spin polarisation. There is no zero-point, thermal, spin–orbit or added dispersion term.", "known_errors": "r²SCAN missed 10 measured activation energies of solutes in Cu and Al by 0.23 eV on average (at worst 0.56 too low). No other host was checked. The search can miss a lower form or path. A second one, with other random starts and twice the effort, moved 3 of 97 barriers by over 0.1 eV. VASP, on the same structures, came within 0.02 eV of 18 r²SCAN barriers of closed-shell defects in hosts with a gap, on average, and 0.11 at worst.", "migration_barrier_eV": {"r2SCAN": 1.15}, "r2SCAN_barrier_is_for_travel": "in all three dimensions", "highest_hop_in_which_the_guest_moves": {"top_over_the_lowest_form_eV": {"r2SCAN": 0.43}, "top_over_its_own_lower_end_in_r2SCAN_as_relaxed_eV": 0.46}, "diffusion_by_thermal_vacancies": {"about": "The activation energy is the formation energy, less the binding (positive if they attract), plus the migration barrier, all in r²SCAN.", "r2SCAN_vacancy_formation_eV": 1.81, "r2SCAN_binding_of_the_lowest_pair_eV": 0.09, "r2SCAN_activation_energy_eV": 2.86}, "directions": {"about": "These are r²SCAN's as relaxed, and those by extent count from form A. Directions and planes are in the conventional cell, and stand for their equivalents, which together may span more dimensions than one path does. All but the lowest had a lighter search, and so are upper bounds.", "r2SCAN_barriers_by_extent_of_travel_eV": {"in all three dimensions": 1.1}}, "path": {"about": "Structures and energies here are r²SCAN's as relaxed, before the final single points, and energies count from form A. A letter stands for all of a form's copies by symmetry, and a hop may be taken either way. Up to five of the lowest forms are listed, with those on the path. Other atoms than those named may lie well off their sites.", "forms": {"A": {"r2SCAN_energy_eV": 0.0, "is": "Si on a site of Rh, with a site of Rh empty 2.7 Å from its own. Nearest to the guest are 11 Rh at 2.60 to 2.69 Å."}, "B": {"r2SCAN_energy_eV": 0.16, "is": "Si on a site of Rh, with a site of Rh empty 3.8 Å from its own. Nearest to the guest are 12 Rh at 2.64 to 2.68 Å."}}, "hops": [{"hop": 1, "between": ["A", "A"], "largest_moves": "Rh by 2.5 Å", "r2SCAN_energies_along_it_eV": [0.0, 0.23, 0.81, 1.1, 0.89, 0.5, 0.15, 0.0], "is_the_highest": true}, {"hop": 2, "between": ["A", "A"], "largest_moves": "Si by 2.6 Å", "r2SCAN_energies_along_it_eV": [0.0, 0.13, 0.38, 0.46, 0.38, 0.13, 0.0]}], "a_sequence_of_hops_that_repeats": [1, 2], "at_the_highest_saddle": "Nearest to the guest are 8 Rh at 2.28 to 2.63 Å and 2 Rh at 2.84 Å."}, "r2SCAN_as_relaxed_by_sites_in_the_supercell_eV": {"108": 1.1}, "structures": {"about": "The cells are the host's r²SCAN ones. The atoms are those within 4.5 Å of the guest, in Å from it, as r²SCAN relaxed them. The saddle needn't lie beside the lowest form.", "space_group": "Fm-3m (225)", "conventional_cell_ang": [[3.8, 0.0, 0.0], [0.0, 3.8, 0.0], [0.0, 0.0, 3.8]], "supercell_ang": [[0.0, 0.0, 11.4], [11.4, 0.0, 0.0], [0.0, 11.4, 0.0]], "lowest_form": ["Si 0.00 0.00 0.00", "Rh 1.84 0.01 -1.83", "Rh 1.85 0.01 1.83", "Rh 0.01 1.85 1.83", "Rh 0.01 1.85 -1.84", "Rh -1.89 1.86 0.00", "Rh 1.87 -1.89 0.00", "Rh -0.02 -1.90 1.88", "Rh -1.90 -0.02 1.88", "Rh -1.90 -0.02 -1.88", "Rh -0.02 -1.90 -1.88", "Rh -1.90 -1.90 0.00", "Rh 0.00 3.75 0.00", "Rh 3.76 0.00 0.00", "Rh -0.02 -0.02 3.79", "Rh -0.02 -0.02 -3.79", "Rh -3.82 -0.02 0.00", "Rh -0.02 -3.82 0.00"], "highest_saddle": ["Si 0.00 0.00 0.00", "Rh 0.85 1.94 0.85", "Rh 0.11 -1.61 -1.81", "Rh -1.81 -1.61 0.11", "Rh -1.77 0.32 -1.77", "Rh 2.01 -1.58 0.11", "Rh 0.11 -1.58 2.01", "Rh 1.98 0.37 -1.69", "Rh -1.69 0.37 1.98", "Rh 0.12 2.23 -1.75", "Rh -1.75 2.23 0.12", "Rh 2.07 0.22 2.07", "Rh 0.11 -3.50 0.11", "Rh 0.11 0.32 -3.68", "Rh -3.68 0.32 0.11", "Rh 3.89 0.33 0.11", "Rh 0.11 0.33 3.89", "Rh 0.09 4.21 0.09", "Rh -1.80 -3.49 -1.80", "Rh -1.79 -1.59 -3.69", "Rh -3.69 -1.59 -1.79", "Rh 2.01 -3.49 -1.80", "Rh -1.80 -3.49 2.01", "Rh 2.01 -1.58 -3.68", "Rh -3.68 -1.58 2.01"]}, "warnings_in_any_run_including_those_set_aside": {"cutoff_below_recommended": "The cutoff of 420 eV is below the recommended 500 eV."}, "run_times": ["a stretch of the search, which is many r²SCAN relaxations and elastic bands, in our DFT code, 2 runs (107 atoms): 853 to 6,300 s each on 16 vCPUs (AMD EPYC).", "r²SCAN single point, at the higher cutoff and on the finer mesh, in our DFT code, 4 runs (107 atoms): 368 to 405 s each on 16 vCPUs (AMD EPYC).", "r²SCAN relaxation and single point of a cell without the pair, in our DFT code, 3 runs (107 to 108 atoms): 448 to 477 s each on 16 vCPUs (AMD EPYC)."]}